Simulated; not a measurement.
{"formula": "Mo2S3", "space_group": "P2_1/m", "property": "magnetic order and moments", "units": {"net spin moment": "μB per formula unit", "spin moment of Mo": "μB"}, "notes": ["An atom's calculated moment is the spin within a sphere whose radius is about 0.4 of its shortest bond. That isn't what is measured: in an ionic crystal it leaves out part of the ion's spin, a tenth in one test. So no difference from a measured moment is worked out.", "The measured volume is a single paper's, mostly at room temperature, and other papers' can differ from it by 1 or 2%.", "A ground state's magnetic order is among collinear orders.", "A ground state's net spin moment is of the spins alone.", "A ground state's spin moment of Mo is of the spin within an atomic sphere.", "A hybrid's magnetic order is among a few collinear orders from r²SCAN's search.", "The starting structure is a measured one from the Crystallography Open Database, with 10 atoms in the primitive cell.", "The ground states with a U are in PBE+U (U = 4.38 eV on Mo).", "Each ground state has the lowest of a few collinear magnetic orders, which needn't be the real crystal's.", "A method without structure_from relaxed the crystal itself. Its time sums all of its runs on this crystal, with any search of magnetic orders. A method with structure_from starts from that ground state, whose runs its time leaves out, and so does one with relaxed_again_from, which then relaxes the crystal by its own method. Runs on elements and free atoms, which many crystals share, are mostly left out too. Machines differ, so like runs' times can differ severalfold. K-points are counted before symmetry."], "notes_on_several_methods": [{"methods": ["LAK", "MS2", "r²SCAN", "r²SCAN+D3", "r²SCAN+D4", "r²SCAN+rVV10", "r²SCAN-L", "SCAN", "HSE06 in VASP 6.6.1"], "note": "The ground state's runs didn't search the filling of the open d or f shell, so a state of lower energy, perhaps with a gap, may have been missed."}], "calculated": {"the local density approximation": [{"method": "LDA", "program": "our DFT code", "values": {"magnetic order": "none", "net spin moment": 0.0, "spin moment of Mo": 0.0}, "volume_above_measured_percent": -5.4, "vCPU_hours": 0.17, "longest_run": "Our DFT code, LDA single point with band energies (10 atoms, 300 k-points, bands at 396 k-points): 22 s on 16 vCPUs (Intel Xeon)"}], "GGAs": [{"method": "AM05", "program": "VASP 6.6.1", "values": {"magnetic order": "none", "net spin moment": 0.0, "spin moment of Mo": 0.0}, "volume_above_measured_percent": -3.4}, {"method": "BLYP", "program": "our DFT code", "values": {"magnetic order": "none", "net spin moment": 0.0, "spin moment of Mo": 0.0}, "volume_above_measured_percent": 9.6, "vCPU_hours": 0.38, "longest_run": "Our DFT code, BLYP single point with band energies (10 atoms, 280 k-points, bands at 351 k-points): 25 s on 16 vCPUs (Intel Xeon)"}, {"method": "PBE", "program": "VASP 6.6.1", "values": {"magnetic order": "none", "net spin moment": 0.0, "spin moment of Mo": 0.0}, "volume_above_measured_percent": 1.5}, {"method": "PBE", "program": "our DFT code", "values": {"magnetic order": "none", "net spin moment": 0.0, "spin moment of Mo": 0.0}, "volume_above_measured_percent": 1.4, "vCPU_hours": 0.22, "longest_run": "Our DFT code, PBE single point (10 atoms, 528 k-points): 11 s on 4 vCPUs (AMD EPYC)"}, {"method": "PBEsol", "program": "our DFT code", "values": {"magnetic order": "none", "net spin moment": 0.0, "spin moment of Mo": 0.0}, "volume_above_measured_percent": -3.4, "vCPU_hours": 0.29, "longest_run": "Our DFT code, PBEsol single point (20 atoms, 112 k-points, spin-polarised, light settings): 16 s on 16 vCPUs (AMD EPYC)"}, {"method": "PBEsol", "program": "VASP 6.6.1", "values": {"magnetic order": "none", "net spin moment": 0.0, "spin moment of Mo": 0.0}, "volume_above_measured_percent": -3.3}, {"method": "revPBE", "program": "our DFT code", "values": {"magnetic order": "none", "net spin moment": 0.0, "spin moment of Mo": 0.0}, "volume_above_measured_percent": 3.6, "vCPU_hours": 0.24, "longest_run": "Our DFT code, revPBE single point (10 atoms, 60 k-points, spin-polarised): 13 s on 4 vCPUs (AMD EPYC)"}, {"method": "RPBE", "program": "our DFT code", "values": {"magnetic order": "none", "net spin moment": 0.0, "spin moment of Mo": 0.0}, "volume_above_measured_percent": 4.5, "vCPU_hours": 0.37, "longest_run": "Our DFT code, RPBE single point (20 atoms, 100 k-points, spin-polarised, light settings): 22 s on 16 vCPUs (Intel Xeon)"}], "GGAs with dispersion forces": [{"method": "BEEF-vdW", "program": "VASP 6.6.1", "values": {"magnetic order": "none", "net spin moment": 0.0, "spin moment of Mo": 0.0}, "volume_above_measured_percent": 2.6}, {"method": "optB86b-vdW", "program": "VASP 6.6.1", "values": {"magnetic order": "none", "net spin moment": 0.0, "spin moment of Mo": 0.0}, "volume_above_measured_percent": -0.7}, {"method": "optB88-vdW", "program": "VASP 6.6.1", "values": {"magnetic order": "none", "net spin moment": 0.0, "spin moment of Mo": 0.0}, "volume_above_measured_percent": 1.8}, {"method": "PBE+D3", "program": "our DFT code", "values": {"magnetic order": "none", "net spin moment": 0.0, "spin moment of Mo": 0.0}, "volume_above_measured_percent": -3.3, "vCPU_hours": 0.22, "longest_run": "Our DFT code, PBE+D3 single point (10 atoms, 528 k-points): 12 s on 4 vCPUs (AMD EPYC)"}, {"method": "rev-vdW-DF2", "program": "VASP 6.6.1", "values": {"magnetic order": "none", "net spin moment": 0.0, "spin moment of Mo": 0.0}, "volume_above_measured_percent": -0.6}, {"method": "revPBE+D3", "program": "our DFT code", "values": {"magnetic order": "none", "net spin moment": 0.0, "spin moment of Mo": 0.0}, "volume_above_measured_percent": -5.8, "vCPU_hours": 0.24, "longest_run": "Our DFT code, revPBE+D3 single point (10 atoms, 60 k-points, spin-polarised): 12 s on 4 vCPUs (AMD EPYC)"}, {"method": "rVV10", "program": "VASP 6.6.1", "values": {"magnetic order": "none", "net spin moment": 0.0, "spin moment of Mo": 0.0}, "volume_above_measured_percent": 4.1}, {"method": "vdW-DF-cx", "program": "VASP 6.6.1", "values": {"magnetic order": "none", "net spin moment": 0.0, "spin moment of Mo": 0.0}, "volume_above_measured_percent": -2.4}, {"method": "vdW-DF2", "program": "VASP 6.6.1", "values": {"magnetic order": "none", "net spin moment": 0.0, "spin moment of Mo": 0.0}, "volume_above_measured_percent": 12.3}, {"method": "vdW-DF3-opt2", "program": "VASP 6.6.1", "values": {"magnetic order": "none", "net spin moment": 0.0, "spin moment of Mo": 0.0}, "volume_above_measured_percent": -1.1}], "meta-GGAs": [{"method": "LAK", "program": "VASP 6.6.1", "qualified_as": {"net spin moment": "in its own antiferromagnetic order"}, "values": {"magnetic order": "antiferromagnetic", "net spin moment": 0.0, "spin moment of Mo": 0.51}, "volume_above_measured_percent": 7.3}, {"method": "MS2", "program": "VASP 6.6.1", "qualified_as": {"magnetic order": "undecided"}, "notes": ["In our tests on magnetic metals, MS2's runs in VASP on one structure settled in states up to 0.17 eV per atom apart."], "values": {"magnetic order": "ferromagnetic", "net spin moment": 0.15, "spin moment of Mo": 0.09}, "volume_above_measured_percent": 0.1}, {"method": "OFR2", "program": "VASP 6.6.1", "values": {"magnetic order": "none", "net spin moment": 0.0, "spin moment of Mo": 0.0}, "volume_above_measured_percent": -1.0}, {"method": "revTPSS", "program": "VASP 6.6.1", "values": {"magnetic order": "none", "net spin moment": 0.0, "spin moment of Mo": 0.0}, "volume_above_measured_percent": -1.1}, {"method": "r²SCAN", "program": "our DFT code", "qualified_as": {"magnetic order": "undecided"}, "values": {"magnetic order": "ferromagnetic", "net spin moment": 0.17, "spin moment of Mo": 0.1}, "volume_above_measured_percent": 1.4, "vCPU_hours": 0.86, "longest_run": "Our DFT code, r²SCAN single point with band energies (10 atoms, 528 k-points, bands at 362 k-points, spin-polarised): 24 s on 16 vCPUs (AMD EPYC)"}, {"method": "r²SCAN", "program": "VASP 6.6.1", "qualified_as": {"magnetic order": "undecided"}, "values": {"magnetic order": "ferromagnetic", "net spin moment": 0.15, "spin moment of Mo": 0.1}, "volume_above_measured_percent": 1.4}, {"method": "r²SCAN", "program": "ABINIT 10.8.3", "qualified_as": {"magnetic order": "undecided"}, "values": {"magnetic order": "ferromagnetic", "net spin moment": 0.15, "spin moment of Mo": 0.1}, "volume_above_measured_percent": 1.7}, {"method": "r²SCAN+D3", "program": "our DFT code", "qualified_as": {"magnetic order": "undecided"}, "values": {"magnetic order": "ferromagnetic", "net spin moment": 0.17, "spin moment of Mo": 0.1}, "volume_above_measured_percent": -0.7, "vCPU_hours": 0.72, "longest_run": "Our DFT code, r²SCAN+D3 single point (20 atoms, 96 k-points, spin-polarised, light settings): 21 s on 16 vCPUs (Intel Xeon)"}, {"method": "r²SCAN+D4", "program": "our DFT code", "qualified_as": {"magnetic order": "undecided"}, "values": {"magnetic order": "ferromagnetic", "net spin moment": 0.17, "spin moment of Mo": 0.1}, "volume_above_measured_percent": 0.0, "vCPU_hours": 0.59, "longest_run": "Our DFT code, r²SCAN+D4 single point (20 atoms, 108 k-points, spin-polarised, light settings): 19 s on 16 vCPUs (AMD EPYC)"}, {"method": "r²SCAN+rVV10", "program": "our DFT code", "qualified_as": {"magnetic order": "undecided"}, "values": {"magnetic order": "ferromagnetic", "net spin moment": 0.17, "spin moment of Mo": 0.1}, "volume_above_measured_percent": 0.0, "vCPU_hours": 0.69, "longest_run": "Our DFT code, r²SCAN+rVV10 single point (10 atoms, 528 k-points, spin-polarised): 41 s on 16 vCPUs (Intel Xeon)"}, {"method": "r²SCAN-L", "program": "VASP 6.6.1", "qualified_as": {"magnetic order": "undecided"}, "values": {"magnetic order": "ferromagnetic", "net spin moment": 0.16, "spin moment of Mo": 0.1}, "volume_above_measured_percent": 2.2}, {"method": "SCAN", "program": "VASP 6.6.1", "qualified_as": {"magnetic order": "undecided"}, "values": {"magnetic order": "ferromagnetic", "net spin moment": 0.14, "spin moment of Mo": 0.09}, "volume_above_measured_percent": 0.8}], "functionals with a Hubbard U": [{"method": "PBE+U", "program": "our DFT code", "qualified_as": {"net spin moment": "in its own antiferromagnetic order"}, "values": {"magnetic order": "antiferromagnetic", "net spin moment": 0.0, "spin moment of Mo": 2.13}, "volume_above_measured_percent": 27.7, "vCPU_hours": 3.2, "longest_run": "Our DFT code, PBE+U relaxation (10 atoms, 48 k-points, spin-polarised, 7 steps): 2.1 min on 4 vCPUs (AMD EPYC)"}], "hybrid functionals": [{"method": "B3LYP", "program": "our DFT code", "values": {"magnetic order": "none", "net spin moment": 0.0, "spin moment of Mo": 0.0}, "volume_above_measured_percent": 5.9, "vCPU_hours": 29, "longest_run": "Our DFT code, B3LYP single point (20 atoms, 48 k-points, spin-polarised): 18 min on 16 vCPUs (AMD EPYC)"}, {"method": "HSE06", "program": "our DFT code", "qualified_as": {"magnetic order": "its energy against the other sort of order wasn't established"}, "values": {"magnetic order": "ferromagnetic", "net spin moment": 0.37, "spin moment of Mo": 0.17}, "volume_above_measured_percent": -1.1, "vCPU_hours": 34, "longest_run": "Our DFT code, HSE06 single point (20 atoms, 48 k-points, spin-polarised): 29 min on 16 vCPUs (Intel Xeon)"}, {"method": "HSE06", "program": "VASP 6.6.1", "qualified_as": {"magnetic order": "undecided"}, "values": {"magnetic order": "ferromagnetic", "net spin moment": 0.25, "spin moment of Mo": 0.12}, "volume_above_measured_percent": -1.1}, {"method": "HSE06+D3", "program": "our DFT code", "qualified_as": {"magnetic order": "undecided", "net spin moment": "in its own antiferromagnetic order"}, "values": {"magnetic order": "antiferromagnetic", "net spin moment": 0.0, "spin moment of Mo": 0.39}, "volume_above_measured_percent": -5.2, "vCPU_hours": 65, "longest_run": "Our DFT code, HSE06+D3 single point (20 atoms, 40 k-points, spin-polarised): 42 min on 16 vCPUs (AMD EPYC)"}, {"method": "HSEsol", "program": "our DFT code", "qualified_as": {"magnetic order": "with moments that are too faint to trust"}, "values": {"magnetic order": "ferromagnetic", "net spin moment": 0.34, "spin moment of Mo": 0.15}, "volume_above_measured_percent": -3.9, "vCPU_hours": 32, "longest_run": "Our DFT code, HSEsol relaxation (10 atoms, 96 k-points, spin-polarised, 7 steps): 34 min on 16 vCPUs (AMD EPYC)"}, {"method": "PBE0", "program": "our DFT code", "qualified_as": {"magnetic order": "its energy against the other sort of order wasn't established"}, "values": {"magnetic order": "ferromagnetic", "net spin moment": 0.38, "spin moment of Mo": 0.17}, "volume_above_measured_percent": -1.0, "vCPU_hours": 32, "longest_run": "Our DFT code, PBE0 single point (20 atoms, 48 k-points, spin-polarised): 37 min on 16 vCPUs (AMD EPYC)"}, {"method": "r²SCAN0", "program": "our DFT code", "qualified_as": {"magnetic order": "its energy against the other sort of order wasn't established"}, "values": {"magnetic order": "ferromagnetic", "net spin moment": 0.83, "spin moment of Mo": 0.49}, "volume_above_measured_percent": 0.3, "vCPU_hours": 76, "longest_run": "Our DFT code, r²SCAN0 relaxation (20 atoms, 48 k-points, spin-polarised, 6 steps): 78 min on 16 vCPUs (Intel Xeon)"}, {"method": "r²SCANh", "program": "our DFT code", "qualified_as": {"magnetic order": "its energy against the other sort of order wasn't established"}, "values": {"magnetic order": "ferromagnetic", "net spin moment": 0.35, "spin moment of Mo": 0.17}, "volume_above_measured_percent": 0.4, "vCPU_hours": 37, "longest_run": "Our DFT code, r²SCANh single point (20 atoms, 48 k-points, spin-polarised): 25 min on 16 vCPUs (Intel Xeon)"}]}}